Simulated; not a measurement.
{"formula": "Mg4TiNb3N8", "space_group": "R-3m", "property": "plasma frequency and Fermi velocity", "method": {"name": "r²SCAN", "program": "The DFT code and BoltzTraP2 26.3.1", "known_error": "In our tests on 28 metals, its plasma frequencies missed the measured ones by 13% in the median and were mostly too high, most of all in the magnets Fe and FeSn, at 1.7 and 2.6 times the measured."}, "notes": ["BoltzTraP2 interpolated the bands from 344 irreducible k-points. The sums over the Fermi surface are at 300 K, without spin–orbit coupling. The plasma frequency is Drude's, unscreened. All electrons are taken to have one mean free path λ, which isn't calculated. Correlations that make electrons heavier are left out."], "values": {"plasma_frequency_eV": 4.56, "rms_fermi_velocity_1e5_m_per_s": 5.5, "resistivity_times_mean_free_path_1e-16_ohm_m2": 13.6, "lowest_plasma_frequency_eV": 2.66, "highest_plasma_frequency_eV": 5.26, "resistivity_times_mean_free_path_along_best_axis_1e-16_ohm_m2": 10.3, "resistivity_times_mean_free_path_along_worst_axis_1e-16_ohm_m2": 36.5}, "structure": {"cell": {"a": 6.092, "c": 15.351}, "sites": [["Mg", "3a", 0, 0, 0], ["Mg", "9e", 0.5, 0, 0], ["Ti", "3b", 0, 0, 0.5], ["Nb", "9d", 0.5, 0, 0.5], ["N", "6c", 0, 0, 0.2486], ["N", "18h", 0.1653, 0.8347, 0.5796]], "relaxed_in": "r²SCAN", "starting_structure": "a calculated one from the Alexandria database"}, "ground_state": {"method": "r²SCAN", "program": "dft", "energy_above_hull_meV_per_atom": 67, "magnetic_order": "none"}, "notes_on_the_results": {"notes": ["The plasma frequency is 5.26 eV in the ab plane and 2.66 along c, with a root mean square of 4.56. On their own k-mesh, these sums have 0.27 states per eV and atom at the Fermi level.", "The resistivity times λ is 10.3 × 10⁻¹⁶ Ω m² in the ab plane and 36.5 along c, with a harmonic mean of 13.6."]}, "run_times": {"this_property": ["r²SCAN single point with band energies, 5 runs (16 atoms, 320 k-points): from 6 s (bands at 55 k-points) to 16 s (bands at 320 k-points) on 16 vCPUs (AMD EPYC), summing to 57 s.", "BoltzTraP2, band interpolation and Boltzmann transport, 3 runs (16 atoms, 5 bands): from 4 s (55 irreducible k-points) to 4 s (344 irreducible k-points) on 4 vCPUs (Intel Xeon), summing to 12 s.", "Together these used 16 vCPU-minutes."]}}